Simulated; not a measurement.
{"property": "adsorption energy", "adsorbate": "HBr", "adsorbate_name": "hydrogen bromide", "adsorbate_formula": "HBr", "surface": "bare WC(0001), ending in W", "series": ["Adsorption of the hydrogen halides on bare WC(0001), ending in W, changing the halogen", "Adsorption of HBr on the bare close-packed faces of TiN, TaN and WC, changing the compound"], "definition": "The energy of the slab with one adsorbate, less those of the relaxed clean slab and the free adsorbate, so that a negative one means binding. It has no zero-point, thermal or spin–orbit term.", "method": "Plane-wave PAW DFT, with a dipole correction and Gaussian smearing of 0.2 eV, extrapolated to none. r²SCAN+rVV10 relaxed the slabs at a cutoff of 570 eV with a shifted 2×2 mesh, and their energies are single points with a Γ-centred 3×3 mesh. rev-vdW-DF2, vdW-DF2 and RPBE each relaxed the lowest structure and its references again, with no search of its own (so a looser form may be lower in it) and with the slab scaled to its own lattice, at 510 eV (570 for vdW-DF2). The free adsorbate is in a box, at Γ with 0.01 eV of smearing. The DFT code's cutoffs are the middle of a smooth edge, and its single points have its search for lower electronic states. The slab's runs have no spin.", "slab": "The slab was cut from the bulk crystal, with 7 atomic layers, and W outermost on both sides. The lowest 3 are held at the bulk's places. Its cell has 48 W and 36 C, and one adsorbate on one side, which is 1.14 per nm².", "search": "The learned potential PET-MAD with D3 and another learned potential proposed poses from 208 starts and 24 further moves. DFT took a few steps in 12 trials, and went on to relax 5. The search was for the whole molecule, and didn't look for its reactions, whose products may lie much lower. Starts were put in contact, so a barrier may lie between the gas and a structure here.", "known_errors": "Against 5 measured energies of small molecules on RuO₂, IrO₂ and TiN, r²SCAN+rVV10 failed our check. It missed them by 0.47 eV on average (41% of their mean), mostly binding too strongly. The other methods' errors in the energies were 31% in rev-vdW-DF2, 17% in vdW-DF2 and 36% in RPBE. None of those adsorbates had Br. Against the RPA on its own structures, on Cu, Ru, Mo and TiN, r²SCAN+rVV10 bound molecules more strongly by 0.42 eV on average (44%, in 38 cases), and atoms and radicals by 0.45 eV (12%, in 17). rev-vdW-DF2 did so by 21% and 13%. In 70 random cases, two searches that were at least as thorough as this one differed by over 0.05 eV in five (by up to 1.2 eV, or about 50%), and in a sixth only one of them found a minimum with the molecule whole. So a lower structure is missed in a few per cent or more. In 25 cases, 1.3 to 2 times the area moved the energy by 0.02 eV on average (1%), and 0.19 at most. On ten metallic faces two more held layers moved CO's and O's energies by 0.06 eV on average (2%), and by 0.13 at most.", "adsorption_energy_eV": {"r²SCAN+rVV10": -0.5, "rev-vdW-DF2": -0.47, "vdW-DF2": -0.25, "RPBE": -0.03}, "agreement": "The 4 functionals agree on the sign. They span 0.47 eV, or 94% of r²SCAN+rVV10's value.", "lower_product_from_another_start": {"about": "So in r²SCAN+rVV10 the whole adsorbate is at best metastable. The barrier to this wasn't calculated and may be high, and other products may lie lower.", "binding": "It is split into Br (bonded to the surface's W) and H (bonded to the surface's W). Within the adsorbate 1 Br–H bond opened.", "energy_from_the_same_zero_eV": {"r²SCAN+rVV10": -3.82, "rev-vdW-DF2": -3.49, "vdW-DF2": -2.87, "RPBE": -2.83}}, "in_r²SCAN+rVV10": {"geometry": {"about": "A bond here is a distance within 0.4 Å of the sum of two covalent radii, or 0.3 Å with H.", "binding": "Its Br is bonded to 1 W of the surface.", "bonds_to_the_surface": {"adsorbate Br to surface W (which had 3 C among its neighbours)": {"ang": [2.76], "bond_index_ICOBI": [0.32]}}, "height_of_its_lowest_Br_over_the_outermost_W_ang": 2.79, "its_most_changed_bonds_free_and_adsorbed_ang": {"Br–H": [[1.418, 1.446]]}, "largest_move_in_the_slab_but_for_H_ang": {"W": 0.05}, "shortest_distance_to_its_periodic_images_ang": 8.77}, "parts_of_the_energy_eV": {"straining_the_slab": 0.03, "straining_the_adsorbate": 0.01, "joining_the_two_in_those_shapes": -0.54}, "rVV10's_term_within_the_whole_eV": -0.22, "bader_charges_e": {"net_on_the_adsorbate's_atoms": -0.01, "at_its_closest_bonds_before_and_after": {"adsorbate Br": [-0.13, -0.14], "surface W (which had 3 C among its neighbours)": [0.72, 0.81]}}, "dipole_of_the_free_adsorbate_debye": 0.83, "work_function_clean_and_covered_eV": [5.17, 4.53], "d_band_centre_of_the_clean_site_from_the_fermi_level_eV": {"W": 0.42}, "vibrations": {"about": "Harmonic and unscaled. The slab is fixed but for atoms bonded to the adsorbate (unless 6.5 or more times as heavy as their partner), so some modes are partly the slab's. The zero-point change is with all of it fixed. The adsorbed list has only modes with over 12% of their kinetic energy on the adsorbate. Modes against the surface are rough, and those under 100 cm⁻¹ aren't listed.", "free_per_cm": [2640], "adsorbed_per_cm": [2368, 472, 161, 145], "change_of_zero_point_energy_on_adsorption_eV": 0.03}, "structure": {"about": "In Å, from the slab's nearest atom, with z along the outward normal.", "cell_ang": [[10.071, 0.0, 0.0], [-5.035, 8.721, 0.0], [0.0, 0.0, 25.0]], "adsorbate": ["Br -0.15 0.25 2.75", "H 0.61 -0.83 3.33"], "nearest_atoms_of_the_slab": ["W 0.00 0.00 0.00", "W -2.53 1.47 -0.05", "W -0.01 2.93 -0.05", "W 2.52 -1.44 -0.05", "W -0.01 -2.91 -0.05", "W -2.53 -1.45 -0.05", "W 2.52 1.46 -0.05", "C -0.84 1.45 -1.39", "C -0.84 -1.44 -1.40", "C 1.66 0.01 -1.40"]}}, "as_the_other_functionals_relaxed_it": {"rev-vdW-DF2": {"lattice_longer_by_percent": 0.3, "bond_from_its_Br_to_W_ang": 2.75}, "vdW-DF2": {"lattice_longer_by_percent": 2.4, "bond_from_its_Br_to_W_ang": 3.02}, "RPBE": {"lattice_longer_by_percent": 0.9, "bond_from_its_Br_to_W_ang": 2.89}}, "orbital_levels_from_the_vacuum_eV": {"about": "An empty level within 1.2 eV of the vacuum is left out.", "r²SCAN+rVV10": {"free_adsorbate": {"highest_filled": -7.74}}}, "runs_below": "They are those on the slab with its adsorbate, and any that ran out of memory. The references' had like inputs, and are left out with their warnings. The first steps were stopped after six on purpose, which the DFT code can call a failure.", "run_times": ["relaxations with a learned potential, and not DFT (86 atoms): 8 s on one shared H100.", "search for poses with the learned potential PET-MAD-S 1.6.0 and D3 (86 atoms): 431 s on 16 vCPUs (AMD EPYC).", "r²SCAN+rVV10 first steps from several poses in the DFT code, 4 runs (86 atoms): 156 to 746 s each on 8 vCPUs (AMD EPYC, Intel Xeon).", "r²SCAN+rVV10 relaxation, 2 runs (86 atoms): 168 to 382 s each on 8 vCPUs (Intel Xeon).", "r²SCAN+rVV10 forces at displaced structures, for vibrations, in the DFT code (86 atoms): 585 s on 8 vCPUs (AMD EPYC).", "r²SCAN+rVV10 single point, 2 runs (86 atoms): 619 to 677 s each on 8 vCPUs (Intel Xeon).", "rev-vdW-DF2 relaxation, 2 runs (86 atoms): 59 to 119 s each on 8 vCPUs (AMD EPYC, Intel Xeon).", "rev-vdW-DF2 single point, 2 runs (86 atoms): 55 to 72 s each on 8 vCPUs (AMD EPYC, Intel Xeon).", "vdW-DF2 relaxation, 2 runs (86 atoms): 77 to 144 s each on 8 vCPUs (AMD EPYC, Intel Xeon).", "vdW-DF2 single point, 2 runs (86 atoms): 78 to 154 s each on 8 vCPUs (AMD EPYC, Intel Xeon).", "RPBE relaxation, 2 runs (86 atoms): 53 to 82 s each on 8 vCPUs (AMD EPYC).", "RPBE single point, 2 runs (86 atoms): 49 s each on 8 vCPUs (AMD EPYC)."]}